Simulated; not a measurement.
{"material": "amorphous Ge₂₅Ga₁₂Se₆₃", "nominal_atomic_percent": {"Ga": 12.0, "Ge": 25.0, "Se": 63.0}, "how_its_cells_were_made": "A learned potential (a NEP) cooled 6 melts of about 100 atoms (starting temperature 1200 K) at 0.7 K/ps, under 0.3 GPa, and another, PET-MAD, annealed them. VASP, in r²SCAN+rVV10 without spin, then relaxed each glass's atoms and volume at 0 K. The melts were cooled under a load, which was chosen to bring six trial glasses near their measured densities. So fast a quench leaves more disorder than a real glass has, and the composition may really crystallise or unmix.", "cell": "Number 1 of 6. One cell's values scatter about the glass's.", "atoms_in_the_cell": {"Ga": 12, "Ge": 25, "Se": 63}, "structure": {"method": "A learned potential's quench, last relaxed in r²SCAN+rVV10 by our DFT code.", "cubic_cell_side_angstrom": 14.302, "positions_angstrom": {"Ga": [[12.01, 4.79, 9.77], [5.4, 11.34, 14.06], [13.51, 8.32, 11.1], [10.21, 11.09, 8.8], [1.57, 6.98, 5.72], [10.35, 1.79, 4.43], [4.51, 5.82, 6.51], [8.81, 10.55, 5.05], [9.38, 6.76, 10.28], [10.15, 4.24, 7.36], [4.38, 12.31, 7.79], [13.06, 1.6, 8.14]], "Ge": [[12.36, 12.04, 11.38], [2.2, 7.42, 9.57], [5.87, 2.69, 11.91], [0.59, 4.94, 11.64], [11.06, 5.53, 13.5], [7.68, 5.3, 13.33], [5.35, 3.95, 1.26], [3.75, 5.05, 3.7], [10.89, 1.21, 11.3], [13.9, 8.58, 4.19], [1.44, 3.82, 0.71], [2.69, 11.66, 1.39], [4.02, 10.12, 11.15], [12.1, 10.54, 2.73], [9.43, 13.28, 2.81], [6.13, 12.35, 2.63], [1.44, 0.17, 7.59], [10.01, 3.18, 1.24], [8.64, 7.96, 6.96], [14.0, 11.09, 13.91], [3.29, 13.36, 4.52], [7.33, 11.45, 9.75], [13.24, 2.86, 2.24], [7.44, 4.34, 5.28], [5.88, 0.33, 9.95]], "Se": [[10.97, 13.81, 4.64], [0.65, 9.2, 9.45], [3.25, 7.75, 7.37], [11.81, 1.67, 0.77], [5.92, 5.05, 11.78], [0.87, 1.8, 9.21], [7.65, 1.79, 10.63], [12.26, 3.28, 4.31], [9.29, 3.48, 13.22], [4.07, 1.6, 10.86], [2.16, 3.54, 12.79], [2.88, 0.98, 5.81], [10.55, 5.42, 1.67], [6.03, 4.3, 7.34], [5.01, 3.07, 3.43], [12.57, 4.03, 7.54], [13.79, 4.98, 1.22], [1.15, 1.9, 2.04], [2.32, 12.72, 8.91], [13.67, 14.27, 6.48], [12.59, 8.3, 2.2], [12.67, 12.26, 1.18], [3.84, 7.63, 11.16], [7.28, 12.58, 0.62], [12.29, 9.83, 12.66], [5.91, 9.56, 12.67], [8.99, 7.18, 12.69], [8.93, 2.43, 6.37], [7.56, 12.64, 4.57], [9.59, 6.06, 5.85], [12.94, 3.59, 11.59], [1.9, 8.29, 3.76], [6.92, 5.71, 1.24], [11.07, 0.65, 9.03], [1.38, 5.19, 9.42], [4.04, 11.43, 5.58], [4.82, 14.26, 2.91], [12.53, 11.53, 9.13], [11.74, 7.25, 9.7], [6.2, 12.78, 11.37], [0.16, 6.94, 12.8], [9.74, 10.63, 2.78], [8.57, 2.14, 2.73], [2.3, 4.62, 5.52], [1.46, 12.71, 3.1], [10.65, 13.3, 12.34], [5.74, 14.3, 7.68], [4.69, 10.42, 2.12], [5.64, 2.04, 14.25], [3.47, 12.81, 13.82], [8.57, 12.68, 8.15], [5.44, 10.3, 8.8], [3.25, 5.38, 1.32], [9.08, 10.2, 10.72], [10.43, 9.61, 6.72], [9.59, 4.38, 9.74], [1.4, 9.78, 0.56], [13.18, 10.78, 4.79], [0.25, 12.61, 12.19], [5.11, 6.82, 4.34], [13.52, 7.12, 5.99], [7.09, 8.97, 5.52], [7.56, 7.5, 8.96]]}}, "density": {"method": "The volume that VASP's r²SCAN+rVV10 gave after the learned potential's quench.", "known_error": "It was about 4% under the measured density in 32 chalcogenide glasses and films.", "g_per_cm3": 4.33}, "thermal_conductivity": {"method": "Calculated by the harmonic theory of Allen and Feldman, in r²SCAN+rVV10 without spin, by our plane-wave PAW DFT code. That relaxed the cell's atoms again at its volume, to 0.003 eV/Å, and found its force constants by perturbation theory, at 420 eV and Γ. They were interpolated to 4×4×4 wavevectors, with the long-ranged forces of the Born charges. A mode's diffusivity sums its couplings to the others by the heat flux, and we gave that sum's delta function a Gaussian's standard deviation of 0.44 meV, which is four spacings of the lower half of the modes. The modes have Bose–Einstein statistics, and the structure is frozen at every temperature. Anharmonicity, the long free paths of sound waves, any electrons' heat and a film's interfaces are left out.", "known_error": "It usually reads low, and it failed its check on changes. For about 35 chalcogenide glasses and films at room temperature, it gave a median of about 0.75 of the measured value, and 0.6 to 1.15 for eight in ten. Most bulk selenides read about 0.7, as did Ge₂Sb₂Te₅, the best-measured film, while one laboratory's films and two Te-rich glasses mostly read high. It followed the changes among bulk Ge–Ga–Se glasses, but among like tellurides it did worse than assuming none. Other temperatures are unchecked, and many such glasses soften or crystallise below 600 K.", "at_300_k_w_per_m_k": 0.175, "along_x_y_and_z_at_300_k_w_per_m_k": [0.198, 0.142, 0.184], "by_temperature_w_per_m_k": {"100 K": 0.152, "150 K": 0.164, "200 K": 0.17, "250 K": 0.173, "300 K": 0.175, "400 K": 0.177, "500 K": 0.177, "600 K": 0.178}}, "dielectric_response": {"method": "Perturbation theory in r²SCAN+rVV10 by our DFT code, on one shifted k-point, with the ions' part from the harmonic modes at Γ. One soft mode can dominate that part in a cell.", "known_error": "These weren't checked against measurements, and defect levels in a quenched cell's gap can inflate them. In 99 chalcogenide cells the electronic constant was a median 6% above that of a method in VASP, and the static one 9%.", "electronic_dielectric_constant": 6.46, "static_dielectric_constant": 9.66, "mean_born_charges_e": {"Ga": 2.41, "Ge": 2.35, "Se": -1.39}}, "run_times": ["r²SCAN+rVV10 relaxation, perturbation theory with a field and Allen–Feldman sums in our DFT code (100 atoms): 3,347 s on 16 vCPUs (AMD EPYC)."]}